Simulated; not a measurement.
{"formula": "TiNb2Rh9", "space_group": "P4/mmm", "property": "plasma frequency and Fermi velocity", "method": {"name": "r²SCAN", "program": "The DFT code and BoltzTraP2 26.3.1", "known_error": "In our tests on 28 metals, its plasma frequencies missed the measured ones by 13% in the median and were mostly too high, most of all in the magnets Fe and FeSn, at 1.7 and 2.6 times the measured."}, "notes": ["BoltzTraP2 interpolated the bands from 1944 irreducible k-points. The sums over the Fermi surface are at 300 K, without spin–orbit coupling. The plasma frequency is Drude's, unscreened. All electrons are taken to have one mean free path λ, which isn't calculated. Correlations that make electrons heavier are left out."], "values": {"plasma_frequency_eV": 5.42, "rms_fermi_velocity_1e5_m_per_s": 5.5, "resistivity_times_mean_free_path_1e-16_ohm_m2": 9.67, "lowest_plasma_frequency_eV": 5.05, "highest_plasma_frequency_eV": 5.6, "resistivity_times_mean_free_path_along_best_axis_1e-16_ohm_m2": 8.95, "resistivity_times_mean_free_path_along_worst_axis_1e-16_ohm_m2": 11.5}, "structure": {"cell": {"a": 3.852, "c": 11.549}, "sites": [["Ti", "1a", 0, 0, 0], ["Nb", "2g", 0, 0, 0.3305], ["Rh", "1c", 0.5, 0.5, 0], ["Rh", "2e", 0, 0.5, 0.5], ["Rh", "2h", 0.5, 0.5, 0.3329], ["Rh", "4i", 0, 0.5, 0.1651]], "relaxed_in": "r²SCAN", "starting_structure": "a calculated one from the Alexandria database"}, "ground_state": {"method": "r²SCAN", "program": "dft", "energy_above_hull_meV_per_atom": 0, "magnetic_order": "none"}, "notes_on_the_results": {"notes": ["The plasma frequency is 5.60 eV in the ab plane and 5.05 along c, with a root mean square of 5.42. On their own k-mesh, these sums have 0.53 states per eV and atom at the Fermi level.", "The resistivity times λ is 8.95 × 10⁻¹⁶ Ω m² in the ab plane and 11.5 along c, with a harmonic mean of 9.67."]}, "run_times": {"this_property": ["r²SCAN single point with band energies (12 atoms, 256 k-points, bands at 56 k-points): 28 s on 4 vCPUs (AMD EPYC).", "r²SCAN single point with band energies, 10 runs (12 atoms, 256 k-points): from 12 s (bands at 126 k-points) to 21 s (bands at 648 k-points) on 16 vCPUs, summing to 3.0 min.", "BoltzTraP2, band interpolation and Boltzmann transport, 5 runs (12 atoms, 13 bands): from 9 s (56 irreducible k-points) to 42 s (1,944 irreducible k-points) on 4 vCPUs (Intel Xeon), summing to 91 s.", "Together these used 55 vCPU-minutes."]}}